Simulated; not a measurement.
{"formula": "AgInO2", "space_group": "R-3m", "property": "the band gap in LAK, TASK, mTASK or HLE17, semilocal stand-ins for a hybrid", "method": {"name": "a meta-GGA made for gaps, starting from the crystal as relaxed in r²SCAN", "program": "VASP 6.6.1", "settings": {"functional": "HLE17"}, "run_in": "HLE17", "in_general": "Each meta-GGA is self-consistent on the ground state's structure and magnetic order, without spin–orbit coupling. In our tests against measured gaps, mean errors for s–p semiconductors and wide-gap insulators were: TASK +0.1 and −0.5 eV, mTASK +0.4 and +0.5, LAK −0.2 and −2.4, HLE17 −0.3 and −1.7, and r²SCAN −0.6 and −2.5. All were low for oxides with empty d shells, and TASK averaged −0.7 in oxides and fluorides. VASP gives the levels, and our own scripts find the band edges. Any check in GPAW calls Libxc through a wrapper of our own for LAK and HLE17, and makes some of its PAW files afresh.", "caveats": ["HLE17's authors scaled its exchange and correlation empirically, partly to match semiconductors' measured band gaps, and this crystal may have been among those used."]}, "structure": {"cell": {"a": 3.284, "c": 18.951}, "sites": [["Ag", "3a", 0, 0, 0], ["In", "3b", 0, 0, 0.5], ["O", "6c", 0, 0, 0.11]], "relaxed_in": "r²SCAN", "starting_structure": "a measured one from the Crystallography Open Database"}, "values": {"band_gap_in_HLE17_in_eV": 1.09, "excess_of_the_least_direct_gap_over_the_band_gap_in_HLE17_in_eV": 0.73}, "notes_on_the_results": {"notes": ["Band gap in HLE17, by VASP, on the structure that r²SCAN gave: 1.09 eV, indirect, from a point near k = (0.18, 0.41, 1) to Γ. The least direct gap is 1.82 eV, at Γ. Here k is in the reciprocal axes of the conventional cell.", "Band gap in r²SCAN itself, by our DFT code in the ground state: 0.73 eV, indirect, from a point near k = (0.16, 0.42, 1) to Γ."]}, "run_times": {"this_calculation": ["VASP, HLE17 ground state and band-edge search (4 atoms, 432 k-points): 2.5 min on 16 vCPUs (AMD EPYC)."]}}